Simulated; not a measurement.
{"formula": "Si3N4", "space_group": "P6_3/m", "property": "a dopant's or impurity's charge states, levels and formation energy", "of": {"defect": "interstitial Mg"}, "series": ["Guests between the atoms in Si3N4 (P6_3/m)", "Mg between the atoms in different crystals"], "results": {"r²SCAN": {"method": {"name": "r²SCAN supercell at one k-point, searched from several starting structures in PBEsol, with more supplied afterwards, corrected for its size, and set against HSE06's band edges, with the energies of the states that are stable or nearly so from a larger supercell of 168 atoms", "program": "VASP 6.6.1 for the supercells and the alignment of the band edges, and our DFT code for the host's permittivities, gap in HSE06 and competing phases, with our own scripts for the search, the relaxations and the size correction", "known_error": "As it's run here, against 10 measured levels of interstitials (all in Si or Ge), this method was 0.08 eV off on average, or 7% of the gap (18% at worst), where guessing mid-gap is 27% off. Any that it didn't find in the gap (2) count as at its edge. That passed our mark. The tests of the method as it's run here weren't blind: the calculation, and our rules for which values count, were refined after results on those cases had been seen, though nothing was fitted to them. Formation energies were checked only for 8 interstitial 3d metals in Si, and were 0.43 eV (16%) from measured ones on average, and mostly too low.", "formation_energies": "They are VASP's, all lowered by 0.01 eV, which is our DFT code's difference from it on single points at a charge of +2, each with its own elements. That is because VASP's PAW files here are lighter."}, "values": {"host_band_gap_in_HSE06_eV": 5.77, "stable_charges": [2, 0], "further_charges_may_be_stable": true, "transition_levels": [{"charges": "+2/0", "above_valence_band_eV": 3.96, "below_conduction_band_eV": 1.8}], "formation_energy_with_fermi_level_at_valence_band_top_eV": {"+2": -2.67, "+1": 1.64, "0": 5.26}, "formation_energy_with_fermi_level_in_mid_gap_eV": 3.1, "growth_for_these_energies": {"favours_the_defect": "most", "chemical_potentials_from_elements_at_0_K_eV": {"Mg": -0.99}, "in_equilibrium_with": ["elemental Si", "solid MgSiN₂ from the Materials Project"]}, "capture_of_a_carrier": {"charge_before": 0, "captures": "hole", "zero_phonon_line_eV": 3.62, "relaxation_energy_eV": 2.7, "mean_phonon_energy_meV": null, "huang_rhys_factor": null, "classical_barrier_to_nonradiative_capture_eV": null, "emission_peak_if_radiative_eV": null, "emission_width_at_300_K_eV": null}}, "bader_charges": {"method": "Bader's partition of r²SCAN's density in our DFT code, on VASP's structures and spins, in units of e. They are usually much smaller than formal charges.", "by_the_cell's_charge": {"+2": {"guest": 1.74, "nearest_neighbours": [{"element": "Si", "count": 6, "mean_charge": 3.21, "in_the_perfect_crystal": 3.22}, {"element": "N", "count": 6, "mean_charge": -2.43, "in_the_perfect_crystal": -2.41}]}, "0": {"guest": 1.7, "nearest_neighbours": [{"element": "N", "count": 3, "mean_charge": -2.39, "in_the_perfect_crystal": -2.41}]}, "−1": {"guest": 1.7, "nearest_neighbours": [{"element": "N", "count": 4, "mean_charge": -2.42, "in_the_perfect_crystal": -2.41}]}, "−2": {"guest": 1.7, "nearest_neighbours": [{"element": "N", "count": 4, "mean_charge": -2.41, "in_the_perfect_crystal": -2.41}]}}}, "second_code": {"method": "Our DFT code repeated the stable states in r²SCAN as single points on VASP's structures and spins, with its own PAW files and its own energies of the elements. It then searched each for a lower electronic state, with the spin free and the atoms held. The structures, the band edges, any change in a larger supercell and any hydrogen-like estimate are taken from the first calculation, so those aren't checked.", "levels_above_valence_band": {"(+2/0)": {"VASP_eV": 3.96, "dft_eV": 3.98, "difference_as_percent_of_the_gap": 0.3}}, "formation_energy_from_the_elements_in_mid_gap": {"VASP_eV": 2.12, "dft_eV": 2.1, "difference_as_percent": -0.5}, "search_by_charge": {"+2": "It found no state more than 0.05 eV lower.", "0": "It found no state more than 0.05 eV lower.", "−1": "It found no state more than 0.05 eV lower.", "−2": "It found no state more than 0.05 eV lower."}}, "g0w0": {"method": "Our DFT code ran G₀W₀ from r²SCAN, without spin–orbit coupling, on the host's own cell, with a k-mesh of 5×2×2, and on the defect's closed shells, with the supercell's 84 sites and one k-point. A closed shell's quasiparticle gives the level with the atoms held, and our own code corrects that for the cell's size, taking its charge as a point. VASP's energy of the relaxation that follows is added where an electron leaves, and subtracted where one arrives. A level that takes several electrons at once is the mean of its steps. These levels weren't converged in the cell's size or checked against measurements, and a d or f level can depend strongly on the functional from which G₀W₀ starts.", "host's_gap_eV": 6.63, "levels": {"(+2/0)": {"r²SCAN's_level_as_percent_of_HSE06's_gap": 69, "G₀W₀'s_level_above_its_valence_band_eV": 4.17, "as_percent_of_its_gap": 63, "steps": [{"from_charge": 2, "to_charge": 1, "G₀W₀'s_level_with_the_atoms_held_eV": 5.38, "r²SCAN's_relaxation_energy_eV": 0.69, "change_in_a_larger_supercell_eV": -0.03}, {"from_charge": 0, "to_charge": 1, "G₀W₀'s_level_with_the_atoms_held_eV": 1.0, "r²SCAN's_relaxation_energy_eV": 2.7, "change_in_a_larger_supercell_eV": -0.02}]}}}}, "HSE06": {"method": {"name": "HSE06 supercell at one k-point, with the atoms relaxed from where r²SCAN left them after a search in PBEsol, and from the structures that were supplied afterwards, and corrected for its size, with r²SCAN's changes of energy in a larger supercell of 168 atoms", "program": "Our DFT code, after the semilocal runs in VASP 6.6.1, with our own scripts for the search, the relaxations and the size correction", "known_error": "As it's run here, against 9 measured levels of interstitials (all in Si or Ge), this method was 0.13 eV off on average, or 12% of the gap (28% at worst), where guessing mid-gap is 26% off. Any that it didn't find in the gap (2) count as at its edge. That missed our pass mark, since it lacked over a fifth of the levels. It gave no value for 1 more. The tests of the method as it's run here weren't blind: the calculation, and our rules for which values count, were refined after results on those cases had been seen, though nothing was fitted to them."}, "values": {"host_band_gap_eV": 5.77, "stable_charges": [2, 0], "further_charges_may_be_stable": true, "transition_levels": [{"charges": "+2/0", "above_valence_band_eV": 3.88, "below_conduction_band_eV": 1.89}]}}, "DD-RSH-CAM": {"method": {"name": "DD-RSH-CAM supercell at one k-point, with the atoms relaxed from where r²SCAN left them after a search in PBEsol, and from the structures that were supplied afterwards, and corrected for its size, with r²SCAN's changes of energy in a larger supercell of 168 atoms", "program": "Our DFT code, after the semilocal runs in VASP 6.6.1, with our own scripts for the search, the relaxations and the size correction", "known_error": "As it's run here, against 9 measured levels of interstitials (all in Si or Ge), this method was 0.23 eV off on average, or 20% of the gap (54% at worst), and mostly too high, where guessing mid-gap is 26% off. Any that it didn't find in the gap (2) count as at its edge. That missed our pass mark, since it lacked over a fifth of the levels. It gave no value for 1 more. The tests of the method as it's run here weren't blind: the calculation, and our rules for which values count, were refined after results on those cases had been seen, though nothing was fitted to them."}, "values": {"host_band_gap_eV": 6.87, "stable_charges": [2, 0], "further_charges_may_be_stable": true, "transition_levels": [{"charges": "+2/0", "above_valence_band_eV": 4.54, "below_conduction_band_eV": 2.33}]}}}, "agreement": "The functionals r²SCAN, HSE06 and DD-RSH-CAM agree that this defect can turn positive (a donor level), and that it is stable at a charge of +2 and 0. A level counts here however deep it is, and needn't dope the crystal. Further charges may be stable in each. The one level that can be compared is (+2/0): r²SCAN, HSE06 and DD-RSH-CAM put it 69%, 67% and 66% of the way up their gaps, and differ by 3% of the gap. These results aren't independent: they share the structures that were supplied, the hybrids otherwise start from r²SCAN's structures and spins, or from each other's, and try no other charge, and r²SCAN takes HSE06's band edges.", "formation_energy_from_the_elements_in_mid_gap": {"about": "The guest comes from its element at 0 K, and any atom that it replaces returns to its own, so no compound limits their chemical potentials. The Fermi level is in the middle of HSE06's gap, and each method has its own lowest charge there. The elements have r²SCAN's structures and magnetic orders in each method, but for weak moments and moves worth under 0.05 eV, and any change that r²SCAN found in a larger supercell is added in each. Unless it's noted otherwise, the r²SCAN and rev-vdW-DF2 values are VASP's, shifted by our DFT code's difference from it on single points in r²SCAN. The HSE06 value comes from the same code and supercells as its levels, with no dispersion forces. The rev-vdW-DF2 value comes from single points in VASP on r²SCAN's structures and spins, at each charge within 0.5 eV of the lowest in r²SCAN. HSE06's and rev-vdW-DF2's formation energies haven't been checked against measurements.", "r²SCAN": {"program": "VASP, shifted towards our DFT code", "charge": 2, "energy_eV": 2.1}, "HSE06": {"program": "our DFT code", "charge": 2, "energy_eV": 2.33, "by_charge_with_fermi_level_at_valence_band_top_eV": {"+2": -3.44, "0": 4.32}}, "rev-vdW-DF2": {"program": "VASP, shifted towards our DFT code", "charge": 2, "energy_eV": 2.1}, "agreement": {"on_the_sign": "they agree", "spread_eV": 0.23, "spread_as_percent_of_the_mean_size": 11}}, "explaining_quantities": {"about": "These are for the first supercell, and the charges that came out stable, except those whose energy is only an estimate. Each functional relaxes from the last one's structure, and stops once it's predicted to gain under 8 meV more (16 in r²SCAN, after its first step), so distances may be a few hundredths of an Å off its own minimum, or still the last one's. One k-point can split bonds that should be equal, by as much as 6% for a soft centre in a narrow gap, and so a splitting of that size doesn't show a real distortion. A guest's move off its site may be false too. Orbitals are Kohn–Sham ones at the supercell's one k-point, which misses the band edges, and count from that functional's own valence-band top with no correction for the cell's charge, so they aren't transition levels. The nearest atoms needn't all be bonded.", "host_band_edges_on_r²SCAN's_structure_with_the_mean_potentials_aligned": {"r²SCAN": {"valence_band_top_eV": 0.0, "conduction_band_bottom_eV": 4.98}, "HSE06": {"valence_band_top_eV": -0.69, "conduction_band_bottom_eV": 5.08}}, "host_static_permittivity_in_r²SCAN_principal_values": [7.8, 7.8, 7.8], "r²SCAN": {"moments_and_shares": "within VASP's atomic spheres", "by_charge": {"+2": {"no_atom_moved_in_this_functional": true, "nearest_atoms_Å": {"N": [2.37, 2.37, 2.37, 2.37, 2.38, 2.38], "Si": [2.84, 2.84, 2.84, 2.84, 2.84, 2.84]}, "largest_move_of_a_host_atom_Å": 0.14, "the_cell's_moment_μB": 0, "highest_filled_orbital": {"eV": -0.38, "percent_on_the_guest": 0}, "lowest_empty_orbital": {"eV": 4.72, "percent_on_the_guest": 34}}, "0": {"no_atom_moved_in_this_functional": true, "nearest_atoms_Å": {"N": [1.83, 1.97, 1.97, 2.37]}, "largest_move_of_a_host_atom_Å": 1.94, "the_cell's_moment_μB": 0, "highest_filled_orbital": {"eV": 0.92, "percent_on_the_guest": 0}, "lowest_empty_orbital": {"eV": 4.62, "percent_on_the_guest": 1}}, "-1": {"is_settled": false, "nearest_atoms_Å": {"N": [1.86, 1.91, 1.99, 2.09]}, "largest_move_of_a_host_atom_Å": 2.28, "the_cell's_moment_μB": 1, "moment_on_the_guest_μB": 0.0, "highest_filled_orbital": {"eV": 2.71, "percent_on_the_guest": 0}, "lowest_empty_orbital": {"eV": 4.3, "percent_on_the_guest": 1}}, "-2": {"is_settled": false, "nearest_atoms_Å": {"N": [1.87, 1.91, 1.99, 2.03]}, "largest_move_of_a_host_atom_Å": 2.33, "the_cell's_moment_μB": 0, "highest_filled_orbital": {"eV": 3.07, "percent_on_the_guest": 0}, "lowest_empty_orbital": {"eV": 5.11, "percent_on_the_guest": 1}}}}, "HSE06": {"moments_and_shares": "Hirshfeld's and Voronoi's, in our DFT code", "by_charge": {"+2": {"nearest_atoms_Å": {"N": [2.38, 2.38, 2.38, 2.38, 2.38, 2.38], "Si": [2.84, 2.84, 2.84, 2.84, 2.84, 2.84]}, "largest_move_of_a_host_atom_Å": 0.13, "the_cell's_moment_μB": 0, "highest_filled_orbital": {"eV": -0.4, "percent_on_the_guest": 0}, "lowest_empty_orbital": {"eV": 5.52, "percent_on_the_guest": 33}}, "0": {"nearest_atoms_Å": {"N": [1.84, 1.97, 1.97, 2.35]}, "largest_move_of_a_host_atom_Å": 1.94, "the_cell's_moment_μB": 0, "highest_filled_orbital": {"eV": 1.12, "percent_on_the_guest": 0}, "lowest_empty_orbital": {"eV": 5.54, "percent_on_the_guest": 1}}, "-1": {"is_settled": false, "nearest_atoms_Å": {"N": [1.86, 1.91, 1.99, 2.1]}, "largest_move_of_a_host_atom_Å": 2.29, "the_cell's_moment_μB": 1, "moment_on_the_guest_μB": 0.02, "highest_filled_orbital": {"eV": 3.06, "percent_on_the_guest": 1}, "lowest_empty_orbital": {"eV": 5.1, "percent_on_the_guest": 1}}, "-2": {"is_settled": false, "nearest_atoms_Å": {"N": [1.87, 1.91, 1.99, 2.03]}, "largest_move_of_a_host_atom_Å": 2.34, "the_cell's_moment_μB": 0, "highest_filled_orbital": {"eV": 3.31, "percent_on_the_guest": 1}, "lowest_empty_orbital": {"eV": 5.96, "percent_on_the_guest": 1}}}}, "DD-RSH-CAM": {"moments_and_shares": "Hirshfeld's and Voronoi's, in our DFT code", "by_charge": {"+2": {"nearest_atoms_Å": {"N": [2.38, 2.38, 2.38, 2.38, 2.38, 2.38], "Si": [2.84, 2.84, 2.84, 2.84, 2.84, 2.84]}, "largest_move_of_a_host_atom_Å": 0.13, "the_cell's_moment_μB": 0, "highest_filled_orbital": {"eV": -0.42, "percent_on_the_guest": 0}, "lowest_empty_orbital": {"eV": 6.57, "percent_on_the_guest": 33}}, "0": {"nearest_atoms_Å": {"N": [1.83, 1.97, 1.97, 2.36]}, "largest_move_of_a_host_atom_Å": 1.92, "the_cell's_moment_μB": 0, "highest_filled_orbital": {"eV": 1.34, "percent_on_the_guest": 0}, "lowest_empty_orbital": {"eV": 6.66, "percent_on_the_guest": 1}}, "-1": {"is_settled": false, "nearest_atoms_Å": {"N": [1.86, 1.92, 1.99, 2.11]}, "largest_move_of_a_host_atom_Å": 2.27, "the_cell's_moment_μB": 1, "moment_on_the_guest_μB": 0.03, "highest_filled_orbital": {"eV": 3.29, "percent_on_the_guest": 1}, "lowest_empty_orbital": {"eV": 6.23, "percent_on_the_guest": 1}}, "-2": {"is_settled": false, "nearest_atoms_Å": {"N": [1.87, 1.91, 2.0, 2.04]}, "largest_move_of_a_host_atom_Å": 2.32, "the_cell's_moment_μB": 0, "highest_filled_orbital": {"eV": 3.61, "percent_on_the_guest": 1}, "lowest_empty_orbital": {"eV": 7.09, "percent_on_the_guest": 1}}}}}, "structure": {"host": {"relaxed_in": "r²SCAN", "relaxed_by": "our DFT code", "cell": {"a": 7.606, "c": 2.906}, "sites": [["Si", "6h", 0.1754, 0.406, 0.25], ["N", "2c", "1/3", "2/3", 0.25], ["N", "6h", 0.3303, 0.2991, 0.25]], "starting_structure": "a measured one from the Crystallography Open Database"}, "defect_in_r²SCAN": {"supercell_vectors_Å": [[3.803, -6.587, 5.812], [-7.606, 0.0, 5.812], [-3.803, -6.587, -5.812]], "the_16_nearest_atoms_from_the_guest_by_charge_Å": {"+2": [["N", -0.95, 2.05, -0.71], ["N", -1.3, -1.86, -0.71], ["N", -2.25, 0.2, 0.72], ["N", 2.26, -0.2, -0.71], ["N", 1.3, 1.86, 0.72], ["N", 0.96, -2.06, 0.72], ["Si", -2.48, 1.16, -0.74], ["Si", -2.25, -1.57, 0.75], ["Si", -0.23, 2.73, 0.75], ["Si", 2.25, 1.57, -0.74], ["Si", 0.23, -2.73, -0.74], ["Si", 2.48, -1.17, 0.75], ["N", -2.38, 0.21, -2.18], ["N", 1.38, 1.96, -2.18], ["N", 1.01, -2.18, -2.18], ["N", -1.38, -1.96, 2.19]], "0": [["N", -1.12, 1.45, -0.01], ["N", 0.95, -0.93, -1.46], ["N", 0.94, -0.93, 1.47], ["N", 2.08, 1.13, 0.0], ["N", -2.06, -1.17, 0.0], ["Si", 2.37, -0.71, 0.0], ["Si", -2.51, 0.57, 0.0], ["Si", 0.69, 0.12, 2.86], ["Si", 0.7, 0.09, -2.86], ["Si", -0.62, 3.0, 0.01], ["N", -0.73, 1.1, -2.84], ["N", -0.73, 1.15, 2.83], ["Si", 0.85, -2.65, -1.48], ["Si", 0.86, -2.66, 1.5], ["Si", -2.13, -2.16, 1.46], ["Si", -2.13, -2.17, -1.46]], "-1, not settled": [["N", -1.35, 1.28, 0.1], ["N", 0.3, -1.07, -1.56], ["N", 0.55, -1.03, 1.61], ["N", 1.84, 0.99, 0.16], ["Si", 2.33, -0.82, 0.75], ["N", -2.43, -1.31, 0.09], ["Si", -2.75, 0.43, 0.1], ["Si", 0.32, -0.03, -2.84], ["Si", 0.35, 0.02, 2.98], ["Si", -0.93, 2.86, 0.1], ["Si", 0.51, -2.7, -1.4], ["N", -1.07, 1.02, -2.82], ["Si", 0.51, -2.76, 1.58], ["Si", 2.53, 1.53, -1.34], ["N", -1.05, 1.05, 2.96], ["Si", 2.58, 1.59, 1.58]], "-2, not settled": [["N", -1.38, 1.26, 0.1], ["N", 0.21, -1.07, -1.57], ["N", 0.46, -1.01, 1.65], ["N", 1.75, 1.03, 0.11], ["Si", 2.29, -0.76, 0.91], ["Si", -2.8, 0.42, 0.1], ["N", -2.51, -1.31, 0.11], ["Si", 0.26, -0.05, -2.85], ["Si", -0.99, 2.85, 0.1], ["Si", 0.28, 0.03, 3.02], ["Si", 0.45, -2.7, -1.38], ["Si", 0.45, -2.74, 1.57], ["Si", 2.46, 1.53, -1.34], ["N", -1.12, 1.02, -2.82], ["Si", 2.51, 1.41, 1.62], ["N", -1.13, 1.05, 2.97]]}}}, "notes": {"on all the methods": ["Charges from +2 to −2 were calculated, in a supercell of 84 atoms whose images lie 9.6 Å apart. There, at one mean-value k-point, away from Γ, VASP relaxed 49 defect structures with PBEsol, and then, with r²SCAN, the best at each charge that the defect held. A relaxation stops, often at its first step in the second functional, once it is predicted to gain under 4 meV more in the first or 8 meV in the second (16 after its first step), and that gain is counted. One that runs out of steps may have up to 50 meV left. The size correction (after Kumagai and Oba) uses a static permittivity of 7.7 to 7.8 by axis. Of the structures in PBEsol, 36 began from random places, at charges of +2, +1 and 0. Where PBEsol left other forms near the best there, the lowest few were relaxed in r²SCAN too. Last, two in PBEsol began from the best structure of a nearby charge. That stage, with its finds carried to nearby charges, lowered the first supercell's own state by 0.28 eV at 0. Since the first supercell's size can decide between close structures, one more of them, at a charge of 0, was relaxed in r²SCAN in a larger one too. For the charge 0 such a structure lies 0.10 eV (2% of HSE06's gap) below the earlier choice there, and 0.11 eV below it in the first supercell. It takes that one's place in both cells. Unless it was supplied later, a structure that was replaced didn't go on to the hybrids, in which it could be the lower. After all that, three more structures were supplied, since other runs of ours suggested a lower state or a further stable charge. At 0, −1 and −2 there were three that we had reached by relaxations, at this charge or others, from a structure that our searches by DFT had found for another guest in this crystal. Each was relaxed in r²SCAN in the first supercell and, if it was sound there, in the larger one, which decides. That lowered r²SCAN's own state by 0.98 eV at 0. At −1 and −2 it gave the only state that the defect holds by itself in r²SCAN. This study's search in PBEsol hadn't reached −1 and −2. Each form that we had reached so was also tried in PBEsol at any nearby charge where it seemed promising, and only the best were supplied.", "But for what was supplied, only its likeliest places and some random ones were calculated, so a lower one may have been missed.", "A guest that takes a host atom's site, and leaves that atom between the others, can count as this defect too, but the search often misses such forms. The values aren't compared with those of the two as separate defects, which may cost less.", "At a charge of −1 and −2 it has in effect taken one Si's site in the first supercell, so the atom without a site is the host's.", "Only the nearest neighbours are listed, so longer bonds may be left out.", "Every value leaves out spin–orbit coupling, which in r²SCAN hardly changes the host's gap.", "The host was relaxed with its symmetry kept. On a coarser k-mesh that both codes took, VASP's gap with the supercell's PAW files differs from our DFT code's in HSE06 by −0.003 eV (−0.1%), and in DD-RSH-CAM by +0.005 eV (+0.1%).", "DD-RSH-CAM's share of exact exchange comes from the electronic permittivity in r²SCAN, and wasn't made self-consistent. Fitted to the screening in the random-phase approximation on r²SCAN's bands, its inverse range is 1.46 Å⁻¹.", "The search can still miss a lower structure. In 91 settled defects of a random sample, twelve further random starting structures at each charge that they held lowered the least energy at some Fermi level by over 0.1 eV in 11, in r²SCAN's first supercell. The median of those falls was 0.4 eV (17% of the gap), and the largest 1.9 eV. Counting unstable charges too, 27 of 424 states fell by over 0.1 eV. This record's values include no such further random structures.", "At a charge of 0, the stage with random starts replaced the search's earlier state, for a gain of under 0.5 eV. That earlier state may not have gone on to any larger supercell or hybrid, where it could be the lower. ", "To scale any error here, 0.1 eV is 1.7% of this crystal's gap in HSE06. The tests and other runs of ours that the methods' notes cite mostly used earlier builds of the programs."], "on r²SCAN": ["Aligned by the mean electrostatic potential, HSE06's valence-band top lies 0.69 eV below r²SCAN's, and its conduction-band bottom 0.10 eV above r²SCAN's, whose gap is 4.98 eV with the supercell's settings. Unless it is said below, a deep level stays put while those edges move, so its depth changes by that edge's shift.", "With r²SCAN, VASP also relaxed the states that are stable or nearly so in a larger supercell, of 168 atoms whose images lie 13.2 Å apart, and corrected them likewise. That changed their energies by +0.05 eV at +2, +0.02 eV at +1, 0.00 eV at 0, −0.05 eV at −1 and −0.09 eV at −2. The results include those changes, while the structures and the relaxation that follows a capture are the first cell's. Any other charge takes the change of the nearest one that was repeated, or of that one's earlier structure where the larger cell chose another. Counting from the valence-band top, and with the structures that the larger cell chose, the first cell alone gave (+2/0) at 3.99 eV; (0/−1) at 4.18 eV; (−1/−2) at 4.92 eV. Not all of that is settled.", "The level (+2/0) takes more than one electron at once (negative U), and there the charge +1 lies 0.34 eV higher.", "At a charge of +2, it has 6 N at 2.38 Å and 6 Si at 2.84 Å. At a charge of 0, it has 3 N at 1.83 to 1.97 Å, and one Si atom has moved 1.9 Å away from it. At a charge of −1, with one unpaired electron and 61% of the atoms' spin on one Si, it has 4 N at 1.86 to 2.09 Å, and one Si atom has moved 2.3 Å away from it. At a charge of −2, it has 4 N at 1.87 to 2.03 Å, and one Si atom has moved 2.3 Å away from it.", "From its element at 0 K, whatever else that would form, it costs 0.99 eV less.", "At a charge of 0 the defect can capture a hole from the valence-band top, which frees 3.62 eV. The atoms then rearrange, by 19.6 amu^½ Å in mass-weighted distance, and give 2.70 eV to phonons, so the emission peaks at 0.92 eV. Of that relaxation, 0.16 eV is the correction for the cell's size, mostly for the ions' polarisation beyond it. The motion and its forces are only those within the cell. An atom moves by 1.5 Å or more, even to the nearest copy of the final structure. Any error in HSE06's gap passes into these energies. So this capture's relaxation may include a step from one well to another, which one pair of parabolas doesn't describe, and no phonon energy, Huang–Rhys factor, barrier or width is given. This capture is at the level (+1/0), 3.62 eV above the valence-band top and 2.15 eV below the conduction-band bottom. That isn't among the levels above, since the state at a charge of +1 misses being stable by 0.34 eV where it comes nearest. In that state, with one unpaired electron and 46% of the atoms' spin on one Mg, it has 6 N at 2.46 to 2.53 Å and 6 Si at 2.83 to 2.86 Å. By these energies so much of what the capture frees goes to phonons that it would hardly give light, so its peak is only for information. The hole is taken from its band's edge, though by this method it first traps itself in this crystal, by 0.16 eV, which would lower the zero-phonon line by as much. In our tests of an earlier version of this method in GaN, emission peaks were 0.15 to 0.9 eV too low, or 4 to 26% of its gap.", "At a charge of −1 or −2 the defect has more electrons than its kind usually holds. The extra electrons may be trapped on the host's atoms beside it, and no run shows whether they would be lower if trapped far away. The study stops at a charge of −2, though the defect may have room for more electrons. So a level may be missing, and the formation energy too high where the Fermi level is high.", "A charge more negative than 0 would be unusual for this defect, and isn't counted. Whether a charge more negative than 0 is stable isn't known, since that turns on an energy that this method can't give.", "These numbers aren't settled, and are only for information. With the Fermi level at the valence-band top, the formation energy came out at 9.40 eV at a charge of −1 and 14.27 eV at −2. Counted from the valence-band top, the runs put the level (0/−1) at 4.14 eV and the level (−1/−2) at 4.88 eV.", "N₂ is taken as no richer than at 1000 K and 1 bar, and all else is at 0 K. With the Fermi level less than 1.34 eV above the valence-band top its energy is below zero, so it would form until it had pushed the Fermi level back.", "HSE06 often makes so wide a gap too narrow, by a few tenths of an eV or, in the widest, by over 2 eV, so levels may lie further from one edge or both than is given, and one just inside the true gap may be missed. The edges' error also passes into the formation energies of charged states, and of those with a shallow or localised carrier.", "The chemical potentials rest on energies at 0 K in r²SCAN, by our DFT code, of the elements, the host and any competing phases, each relaxed within its symmetry and searched for lower magnetic states in small cells. Those phases were picked from lists of known and predicted crystals by earlier calculations and learned potentials' estimates, so one may have been missed. Unmeasured cells that seem to be only the host with a little of the guest weren't counted."], "on HSE06": ["Our DFT code then relaxed the perfect cell and six of the defect's structures in HSE06, on the same lattice. The perfect cell's atoms hardly moved. The valence-band top and the gap of 5.77 eV are HSE06's by our DFT code for the crystal's own cell, whose atoms were relaxed likewise, but on a k-mesh and with its symmetry kept. That hardly changed the gap.", "The study in r²SCAN has these doubts. A charge more negative than 0 would be unusual for this defect, and isn't counted. Whether a charge more negative than 0 is stable isn't known, since that turns on an energy that this method can't give. The hybrid started only from what was supplied, and from that study's structures, so a level beside a charge of −1 isn't settled here either.", "At each structure's end our DFT code searched for a lower electronic state, with the net spin free. The atoms were held in that search, so it can miss a state that is lower only once they have moved. For the states that count it found none more than 0.03 eV lower.", "Last, this hybrid relaxed the defect straight from each supplied structure. At 0, −1 and −2 that gave the state that counts, whose gain on relaxing is from there.", "With r²SCAN, VASP also relaxed the states that are stable or nearly so in a larger supercell, of 168 atoms whose images lie 13.2 Å apart, and corrected them likewise. That changed their energies by +0.05 eV at +2, +0.02 eV at +1, 0.00 eV at 0, −0.05 eV at −1 and −0.09 eV at −2. HSE06 wasn't run in that cell, and its energies at those charges are given the same changes. Any other charge takes the change of the nearest one that was repeated, or of that one's earlier structure where the larger cell chose another.", "As the Fermi level rises through the gap, the defect's charge seems to go from +2 to 0, then −1, then −2. (+2/0) lies 3.88 eV above the valence-band top and 1.89 eV below the conduction-band bottom. It takes more than one electron at once (negative U), and there the charge +1 lies 0.29 eV higher. (0/−1) isn't settled, and came out 4.16 eV above the valence-band top and 1.61 eV below the conduction-band bottom. (−1/−2) isn't settled, and came out 4.77 eV above the valence-band top and 1.00 eV below the conduction-band bottom.", "Counting from the valence-band top, the study from r²SCAN's energies, in the same gap, has (+2/0) at 3.96 eV; (0/−1) at 4.14 eV; (−1/−2) at 4.88 eV. Not all of that study's levels are settled.", "At a charge of +2, it has 6 N at 2.38 Å and 6 Si at 2.84 Å. At a charge of 0, it has 3 N at 1.84 to 1.97 Å, and one Si atom has moved 1.9 Å away from it. At a charge of −1, with one unpaired electron and 51% of the atoms' spin on one Si, it has 4 N at 1.86 to 2.10 Å, and one Si atom has moved 2.3 Å away from it. At a charge of −2, it has 4 N at 1.87 to 2.03 Å, and one Si atom has moved 2.3 Å away from it.", "The defect's own relaxation in HSE06 gained 0.00 eV at +2, 0.00 eV at +1, 0.01 eV at 0, 0.01 eV at −1 and 0.01 eV at −2.", "The following capture's numbers are only for information, and aren't settled, since one of its two states isn't counted as stable. At a charge of 0 the defect can capture a hole from the valence-band top, which frees 3.59 eV. The atoms then rearrange, by 19.6 amu^½ Å in mass-weighted distance, and give 2.85 eV to phonons, so the emission peaks at 0.74 eV. Of that relaxation, 0.17 eV is the correction for the cell's size, mostly for the ions' polarisation beyond it. The motion and its forces are only those within the cell. An atom moves by 1.5 Å or more, even to the nearest copy of the final structure. Any error in HSE06's gap passes into these energies. So this capture's relaxation may include a step from one well to another, which one pair of parabolas doesn't describe, and no phonon energy, Huang–Rhys factor, barrier or width is given. This capture is at the level (+1/0), 3.59 eV above the valence-band top and 2.18 eV below the conduction-band bottom. That isn't among the levels above, since the state at a charge of +1 misses being stable by 0.29 eV where it comes nearest. In that state, with one unpaired electron and 36% of the atoms' spin on one Mg, it has 6 N at 2.46 to 2.53 Å and 6 Si at 2.83 to 2.86 Å.", "At a charge of −1 or −2 the defect has more electrons than its kind usually holds. The extra electrons may be trapped on the host's atoms beside it, and no run shows whether they would be lower if trapped far away. The study stops at a charge of −2, though the defect may have room for more electrons. So a level may be missing where the Fermi level is high.", "HSE06 often makes so wide a gap too narrow, by a few tenths of an eV or, in the widest, by over 2 eV, so levels may lie further from one edge or both than is given, and one just inside the true gap may be missed."], "on DD-RSH-CAM": ["Our DFT code then relaxed the perfect cell and six of the defect's structures in DD-RSH-CAM, on the same lattice. The perfect cell's atoms moved by up to 0.01 Å, which gained 0.00 eV, and the defect's structures were given the same moves beforehand. The valence-band top and the gap of 6.87 eV are DD-RSH-CAM's by our DFT code for the crystal's own cell, whose atoms were relaxed likewise, but on a k-mesh and with its symmetry kept. That hardly changed the gap. DD-RSH-CAM's share of exact exchange falls from 100% at short range to 25% at long range, which is the inverse of the crystal's electronic permittivity, and is half way between at 0.3 Å.", "The study in r²SCAN has these doubts. A charge more negative than 0 would be unusual for this defect, and isn't counted. Whether a charge more negative than 0 is stable isn't known, since that turns on an energy that this method can't give. The hybrid started only from what was supplied, and from that study's structures, so a level beside a charge of −1 isn't settled here either.", "At each structure's end our DFT code searched for a lower electronic state, with the net spin free. The atoms were held in that search, so it can miss a state that is lower only once they have moved. For the states that count it found none more than 0.03 eV lower.", "Last, this hybrid relaxed the defect straight from each supplied structure. At 0, −1 and −2 that gave the state that counts, whose gain on relaxing is from there.", "With r²SCAN, VASP also relaxed the states that are stable or nearly so in a larger supercell, of 168 atoms whose images lie 13.2 Å apart, and corrected them likewise. That changed their energies by +0.05 eV at +2, +0.02 eV at +1, 0.00 eV at 0, −0.05 eV at −1 and −0.09 eV at −2. DD-RSH-CAM wasn't run in that cell, and its energies at those charges are given the same changes. Any other charge takes the change of the nearest one that was repeated, or of that one's earlier structure where the larger cell chose another.", "As the Fermi level rises through the gap, the defect's charge seems to go from +2 to 0, then −1, then −2. (+2/0) lies 4.54 eV above the valence-band top and 2.33 eV below the conduction-band bottom. It takes more than one electron at once (negative U), and there the charge +1 lies 0.31 eV higher. (0/−1) isn't settled, and came out 4.79 eV above the valence-band top and 2.08 eV below the conduction-band bottom. (−1/−2) isn't settled, and came out 5.51 eV above the valence-band top and 1.37 eV below the conduction-band bottom.", "Counting from the valence-band top, the study from r²SCAN's energies, in HSE06's gap of 5.8 eV, has (+2/0) at 3.96 eV; (0/−1) at 4.14 eV; (−1/−2) at 4.88 eV. That puts (+2/0) 1.80 eV, (0/−1) 1.63 eV and (−1/−2) 0.89 eV below HSE06's conduction-band bottom. Not all of that study's levels are settled.", "At a charge of +2, it has 6 N at 2.38 Å and 6 Si at 2.84 Å. At a charge of 0, it has 3 N at 1.83 to 1.97 Å, and one Si atom has moved 1.9 Å away from it. At a charge of −1, with one unpaired electron and 51% of the atoms' spin on one Si, it has 4 N at 1.86 to 2.11 Å, and one Si atom has moved 2.3 Å away from it. At a charge of −2, it has 4 N at 1.87 to 2.04 Å, and one Si atom has moved 2.3 Å away from it.", "The defect's own relaxation in DD-RSH-CAM gained 0.01 eV at +2, 0.00 eV at +1, 0.02 eV at 0, 0.01 eV at −1 and 0.01 eV at −2.", "The following capture's numbers are only for information, and aren't settled, since one of its two states isn't counted as stable. At a charge of 0 the defect can capture a hole from the valence-band top, which frees 4.23 eV. The atoms then rearrange, by 19.6 amu^½ Å in mass-weighted distance, and give 2.84 eV to phonons, so the emission peaks at 1.39 eV. Of that relaxation, 0.17 eV is the correction for the cell's size, mostly for the ions' polarisation beyond it. The motion and its forces are only those within the cell. An atom moves by 1.5 Å or more, even to the nearest copy of the final structure. Any error in DD-RSH-CAM's gap passes into these energies. So this capture's relaxation may include a step from one well to another, which one pair of parabolas doesn't describe, and no phonon energy, Huang–Rhys factor, barrier or width is given. This capture is at the level (+1/0), 4.23 eV above the valence-band top and 2.64 eV below the conduction-band bottom. That isn't among the levels above, since the state at a charge of +1 misses being stable by 0.31 eV where it comes nearest. In that state, with one unpaired electron and 36% of the atoms' spin on one Mg, it has 6 N at 2.46 to 2.53 Å and 6 Si at 2.83 to 2.86 Å.", "At a charge of −1 or −2 the defect has more electrons than its kind usually holds. The extra electrons may be trapped on the host's atoms beside it, and no run shows whether they would be lower if trapped far away. The study stops at a charge of −2, though the defect may have room for more electrons. So a level may be missing where the Fermi level is high."]}, "run_times": ["HSE06 single point, with a search for lower states, in our DFT code (84 atoms): 217 s on 8 vCPUs (AMD EPYC).", "HSE06 relaxation, with a search for lower states, in our DFT code, 4 runs (84 to 85 atoms): 79 to 296 s each on 8 vCPUs (AMD EPYC).", "HSE06 band edges of the host in our DFT code (14 atoms): 9 s on 16 vCPUs (AMD EPYC).", "HSE06 relaxation of the host's own cell in our DFT code (14 atoms): 15 s on 8 vCPUs (AMD EPYC).", "HSE06 band edges of the host in our DFT code (14 atoms): 36 s on 8 vCPUs (Intel Xeon).", "DD-RSH-CAM single point, with a search for lower states, in our DFT code (84 atoms): 264 s on 8 vCPUs (AMD EPYC).", "DD-RSH-CAM relaxation, with a search for lower states, in our DFT code, 4 runs (84 to 85 atoms): 142 to 544 s each on 8 vCPUs (AMD EPYC, Intel Xeon).", "DD-RSH-CAM band edges of the host in our DFT code (14 atoms): 12 s on 16 vCPUs (AMD EPYC).", "DD-RSH-CAM relaxation of the host's own cell in our DFT code (14 atoms): 55 s on 8 vCPUs (Intel Xeon).", "DD-RSH-CAM band edges of the host in our DFT code (14 atoms): 49 s on 8 vCPUs (Intel Xeon).", "HSE06 relaxation, with a search for lower states, in our DFT code, 4 runs (85 atoms): 13 to 15 s each on one H100.", "HSE06 single point, with a search for lower states, in our DFT code (85 atoms): 12 s on one H100.", "DD-RSH-CAM relaxation, with a search for lower states, in our DFT code, 4 runs (85 atoms): 18 to 23 s each on one H100.", "DD-RSH-CAM single point, with a search for lower states, in our DFT code (85 atoms): 16 s on one H100.", "HSE06 single point of a reference in our DFT code (2 atoms): 24 s on 8 vCPUs (AMD EPYC).", "r²SCAN single point, with a search for lower states, in our DFT code, 5 runs (84 to 85 atoms): 31 to 139 s each on 8 vCPUs (AMD EPYC, AMD EPYC 9755, Intel Xeon).", "r²SCAN single point of a reference in our DFT code (2 atoms): 3 s on 8 vCPUs (AMD EPYC).", "G₀W₀ of the host in our DFT code (14 atoms): 8 s on 16 vCPUs (AMD EPYC).", "G₀W₀ of a doped supercell in our DFT code, 3 runs (85 atoms): 54 to 80 s each on 16 vCPUs (AMD EPYC, AMD EPYC 9755, Intel Xeon)."]}